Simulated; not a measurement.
{"formula": "HfTi2Ru", "space_group": "P4/mmm", "property": "Mössbauer parameters", "of": {"nucleus": "99Ru"}, "method": {"name": "r²SCAN", "program": "dft", "known_error": "In our tests its isomer shifts missed 11 measured ones by 0.06 mm/s on average, of a range of 1.9."}, "notes": ["The parameters are for atoms at rest. Velocities are for the γ ray of 89.4 keV. The coupling is eQVzz, for the excited level's tabulated quadrupole moment Q of +231 mb (Stone, IAEA, INDC(NDS)-0833, 2021).", "The isomer shift is against Ru metal, from the density at the nucleus by a straight line that is fitted to the measured shifts of 11 sites. Four of those are complex ions, which we calculated in salts of our own choice. We haven't compared this nucleus's calculated couplings with measured ones.", "Spin–orbit coupling is left out, which can move the gradients at and beside Hf. In our tests it moved some heavy elements' by next to nothing, and Bi's in Bi₂Se₃ by over half."], "structure": {"cell": {"a": 3.1, "c": 7.038}, "sites": [["Hf", "1a", 0, 0, 0], ["Ti", "2h", 0.5, 0.5, 0.2874], ["Ru", "1b", 0, 0, 0.5]], "relaxed_in": "r²SCAN", "starting_structure": "a calculated one from the Alexandria database"}, "values": {"sites": {"Ru": {"isomer_shift_mm_per_s": 0.04, "quadrupole_coupling_mm_per_s": 0.02, "Vzz_1e21_V_per_m2": 0.2, "asymmetry": 0, "Vzz_axis": "along c"}}}, "ground_state": {"method": "r²SCAN", "program": "dft", "energy_above_hull_meV_per_atom": 73, "magnetic_order": "none"}, "notes_on_the_results": {"notes": ["By Löwdin's projections, Ru's d orbitals hold 7.46 electrons, and dxy + dx²−y² − (dxz + dyz)/2 − dz² is −0.04, with z along the axis of Vzz. These counts move charge from anions to cations, so they compare only between sites with like neighbours, and to about 0.03 electron. A positive imbalance makes Vzz more positive, but uneven p orbitals, which aren't counted, often outweigh it.", "The remaining notes are on the crystal's structure and ground state.", "Another structure of this formula, one from Alexandria in space group Immm, lies 67 meV per atom below the crystal."]}, "run_times": {"this_property": ["r²SCAN single point with electric field gradients (4 atoms, 14,256 k-points): 33 s on 16 vCPUs (Intel Xeon).", "r²SCAN single point with electric field gradients (4 atoms, 5,408 k-points): 22 s on 4 vCPUs (AMD EPYC).", "r²SCAN single point (4 atoms, 3,072 k-points): 13 s on 4 vCPUs (AMD EPYC).", "Together these used 11 vCPU-minutes."]}}